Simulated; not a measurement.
{"formula": "SnPO3F", "space_group": "P2_1/c", "property": "point defect", "of": {"defect": "Li on Sn's site"}, "method": {"name": "r²SCAN+rVV10 supercell at one k-point, searched from several starting structures in PBEsol, corrected for its size, and set against HSE06's band edges", "program": "VASP 6.6.1, with our DFT code for the band edges and the permittivity, and pydefect 0.10.1 for the correction", "known_error": "Twenty-four acceptors' levels were 0.26 eV from measured ones on average, and mostly too deep, and localised holes were up to 0.8 eV too deep; formation energies were 0.5 eV off for Schottky and Frenkel pairs, nearly all in halides, and a like calculation of neutral oxygen vacancies was 0.8 eV off."}, "notes": ["Charges from +1 to −1 were calculated, in a supercell of 96 atoms whose images lie 10.3 Å apart. There, at one mean-value k-point, away from Γ, VASP relaxed nine defect structures with PBEsol, and then, with r²SCAN+rVV10, the best at each charge that the defect held. A relaxation stops, often at its first step in the second functional, once it is predicted to gain under 4 meV more in the first or 8 meV in the second, and that gain is counted. One that runs out of steps may have up to 50 meV left. The size correction (after Kumagai and Oba) uses a static permittivity of 7.8 to 8.9 by axis.", "The remaining notes are on the crystal's structure and ground state.", "The gap in r²SCAN+rVV10 is typically 20 to 30% too narrow, by our tests."], "caution": "Some of these results are doubtful; see the notes after them.", "structure": {"cell": {"a": 4.623, "b": 12.443, "c": 6.099, "beta": 98.1}, "sites": [["Sn", "4e", 0.0289, 0.1249, 0.2655], ["P", "4e", 0.4029, 0.6483, 0.8419], ["O", "4e", 0.2132, 0.7302, 0.7071], ["O", "4e", 0.2401, 0.5752, 0.9829], ["O", "4e", 0.3138, 0.1948, 0.5387], ["F", "4e", 0.4998, 0.5718, 0.6614]], "relaxed_in": "r²SCAN+rVV10", "starting_structure": "a calculated one from the Materials Project"}, "values": {"host_band_gap_eV": 4.45, "stable_charges": [0, -1], "further_charges_may_be_stable": true, "transition_levels": [{"charges": "0/-1", "above_valence_band_eV": 1.29, "below_conduction_band_eV": 3.16, "kind": "hole localised at the defect"}], "formation_energy_with_fermi_level_at_valence_band_top_eV": {"0": 1.67, "-1": 2.96}, "formation_energy_with_fermi_level_in_mid_gap_eV": 0.74, "growth_for_these_energies": {"favours_the_defect": "most", "chemical_potentials_from_elements_at_0_K_eV": {"Li": -2.86, "Sn": -0.49}, "in_equilibrium_with": ["solid SnP₂O₆F₂ from OQMD", "solid LiF from the Materials Project", "solid LiPO₃ from our own calculations"]}, "unpaired_electrons": {"0": 1, "-1": 0}, "capture_of_a_carrier": {"charge_before": 0, "captures": "electron", "zero_phonon_line_eV": 3.16, "relaxation_energy_eV": 1.52, "mean_phonon_energy_meV": 63, "huang_rhys_factor": null, "classical_barrier_to_nonradiative_capture_eV": 0.44, "emission_peak_if_radiative_eV": 1.64, "emission_width_at_300_K_eV": 0.8}}, "ground_state": {"method": "r²SCAN+rVV10", "program": "our DFT code", "energy_above_hull_meV_per_atom": 0, "magnetic_order": "none"}, "notes_on_the_results": {"notes": ["Aligned by the mean electrostatic potential, HSE06's valence-band top lies 0.41 eV below r²SCAN+rVV10's, and its conduction-band bottom 0.37 eV above r²SCAN+rVV10's, whose gap is 3.67 eV with the supercell's settings. These values leave out spin–orbit coupling, which narrows the ground state's gap by 0.02 eV. Unless it is said below, a deep level stays put while those edges move, so its depth changes by that edge's shift.", "At the level (0/−1) the hole is localised on a single Sn (one with 3 O neighbours). Its energy is taken from the orbital that it empties, in the distorted cell with that orbital filled, since r²SCAN would spread it out, and moves with the valence-band top from r²SCAN to HSE06. It isn't known whether the defect can turn positive, since no starting structure put a second hole into the first one's distortion.", "At a charge of −1, it has 3 O at 1.87 to 1.92 Å, where Sn had 3 O at 2.14 to 2.20 Å, and lies 0.7 Å off the site. At a charge of 0 the defect has the localised hole. 58% of its orbital is on one Sn, with 23% in all on three O nearby. The Sn's 3 bonds to O, of 2.12 to 2.36 Å, shorten by between 0.11 and 0.17 Å. The Sn moves 0.21 Å relative to those neighbours.", "At a charge of 0 the defect can capture an electron from the conduction-band bottom, which frees 3.16 eV. The atoms then move, by 6.2 amu^½ Å in mass-weighted distance, and give 1.52 eV to phonons, so the emission peaks at 1.64 eV. Of that relaxation, 0.31 eV is the correction for the cell's size, mostly for the ions' polarisation beyond it. The motion and its forces are only those within the cell. By the forces that set off that motion, the phonons' mean energy is 63 meV, and so the Huang–Rhys factor is 24. That makes the band 0.73 eV wide at half its height in the cold, and 0.80 eV at 300 K. The two states' parabolas cross 0.44 eV up, which is the classical barrier to capture without light. Any error in HSE06's gap passes into these energies. Stiff modes rule the phonons' mean energy, and far softer ones the atoms' motion, so that Huang–Rhys factor can't be trusted. The electron is taken from its band's edge, though by this method it first traps itself in this crystal, by 0.50 eV, which would lower the zero-phonon line by as much. In our tests in GaN, this method's emission peaks were 0.15 to 0.9 eV too low.", "By this method a hole also traps itself in the perfect crystal, by 0.72 eV, so no more than the rest of its depth binds it to the defect.", "F₂ and O₂ are taken as no richer than at 1000 K and 1 bar, and all else is at 0 K. With the Fermi level less than 1.49 eV below the conduction-band bottom its energy is below zero, so it would form until it had pushed the Fermi level back.", "Only the nearest neighbours are listed, so longer bonds may be left out. HSE06 often makes so wide a gap too narrow, by a few tenths of an eV or, in the widest, by over 2 eV, so levels may lie further from one edge or both than is given, and one just inside the true gap may be missed. The edges' error also passes into the formation energies of charged states, and of those with a shallow or localised carrier."]}, "run_times": {"this_property": ["Our DFT code, r²SCAN single point (24 atoms, 24 k-points): 14 s on 4 vCPUs (AMD EPYC).", "Our DFT code, r²SCAN single point (24 atoms, 112 k-points): 11 s on 16 vCPUs (AMD EPYC).", "Our DFT code, r²SCAN single point with band energies, 3 runs (24 atoms): from 7 s (24 k-points, bands at 24 k-points) to 13 s (56 k-points, bands at 4 k-points) on 16 vCPUs (AMD EPYC), summing to 33 s.", "Our DFT code, HSE06 single point with band energies (24 atoms, 18 k-points, bands at 1 k-point): 2.1 min on 16 vCPUs (AMD EPYC).", "Our DFT code, r²SCAN DFPT Γ-point phonons, permittivity and Born charges with their ground state (24 atoms, 24 k-points, further k-points of its own for the field's response): 65 s on 16 vCPUs (AMD EPYC).", "pydefect, finite-size charge corrections, 13 runs: 2 to 5 s each on 4 vCPUs, summing to 39 s.", "Its runs, timed or not, include those on the perfect crystal, and any on an element, but not those behind its hull of competing phases."]}}